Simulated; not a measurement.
{"formula": "Pt3Ag", "space_group": "P4/mmm", "property": "plasma frequency and Fermi velocity", "method": {"name": "r²SCAN", "program": "The DFT code and BoltzTraP2 26.3.1", "known_error": "In our tests on 28 metals, its plasma frequencies missed the measured ones by 13% in the median and were mostly too high, most of all in the magnets Fe and FeSn, at 1.7 and 2.6 times the measured."}, "notes": ["BoltzTraP2 interpolated the bands from 2604 irreducible k-points. The sums over the Fermi surface are at 300 K, without spin–orbit coupling. The plasma frequency is Drude's, unscreened. All electrons are taken to have one mean free path λ, which isn't calculated. Correlations that make electrons heavier are left out.", "These are the figures of the magnetic order that is given, and can change much with that order."], "caution": "The crystal's structure or ground state is in some doubt; see the notes after the results.", "structure": {"cell": {"a": 2.773, "c": 8.186}, "sites": [["Pt", "1a", 0, 0, 0], ["Pt", "2h", 0.5, 0.5, 0.2408], ["Ag", "1b", 0, 0, 0.5]], "relaxed_in": "r²SCAN", "starting_structure": "a calculated one from the Alexandria database"}, "values": {"plasma_frequency_eV": 5.65, "rms_fermi_velocity_1e5_m_per_s": 4.54, "resistivity_times_mean_free_path_1e-16_ohm_m2": 8.85, "lowest_plasma_frequency_eV": 3.61, "highest_plasma_frequency_eV": 6.43, "resistivity_times_mean_free_path_along_best_axis_1e-16_ohm_m2": 6.73, "resistivity_times_mean_free_path_along_worst_axis_1e-16_ohm_m2": 24.1}, "ground_state": {"method": "r²SCAN", "program": "dft", "energy_above_hull_meV_per_atom": 51, "magnetic_order": "antiferromagnetic", "kind_of_order_is_decided_in_this_method": false}, "notes_on_the_results": {"notes": ["The plasma frequency is 6.43 eV in the ab plane and 3.61 along c, with a root mean square of 5.65. On their own k-mesh, these sums have 0.93 states per eV and atom at the Fermi level.", "The resistivity times λ is 6.73 × 10⁻¹⁶ Ω m² in the ab plane and 24.1 along c, with a harmonic mean of 8.85.", "The remaining notes are on the crystal's structure and ground state.", "Another structure of this formula, one from Alexandria in space group R-3m, lies 24 meV per atom below the crystal.", "Another structure of this formula, one from the Materials Project in space group Pm-3m, lies 7 meV per atom below the crystal.", "The magnetic order is undecided, since the lowest states are too close to rank with confidence. DFT often gives a metal weak moments that the real one lacks, so this one's may not be real.", "Spin–orbit coupling takes the ground state's density of states at the Fermi level from 1.00 to 1.29 per eV per atom. So large a change may come from a sharp peak, and is then unreliable.", "The moments vanish in a run with spin–orbit coupling, so the magnetic order that is given may exist only without it."]}, "run_times": {"this_property": ["r²SCAN single point with band energies, 16 runs (8 atoms, 1,734 k-points, spin-polarised): from 15 s (bands at 357 k-points) to 77 s (bands at 320 k-points) on 16 vCPUs, summing to 11 min.", "BoltzTraP2, band interpolation and Boltzmann transport, 5 runs (8 atoms, 32 bands): from 23 s (180 irreducible k-points) to 1.8 min (2,604 irreducible k-points) on 4 vCPUs (AMD EPYC), summing to 3.9 min.", "Together these used 3.1 vCPU-hours."]}}